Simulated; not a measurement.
{"formula": "CaZrSb2", "space_group": "R3m", "property": "relaxed structure and formation energy", "method": {"name": "r²SCAN+rVV10", "program": "dft"}, "notes": ["A learned potential took the relaxation's first steps, and DFT finished it. No distortion of lower symmetry was looked for, except any that an order of spins or orbitals brings, so the crystal may be unstable against one.", "The values with spin–orbit coupling rest on a further run, with no atom moved. All the others leave it out.", "The hull is built from a list of measured and predicted phases of these elements, in the same method. Most of those were relaxed by a learned potential and then loosely by DFT, which in a few left the potential's cell as it was.", "In our tests the cohesive energies of 22 transition metals missed by 0.4 eV per atom on average, and a compound carries its elements' errors in proportion.", "The states at the Fermi level are averaged over about 0.1 eV.", "A label such as Sb1 counts that element's sites, in the structure's order."], "structure": {"cell": {"a": 4.191, "c": 22.357}, "sites": [["Ca", "3a", 0, 0, 0], ["Zr", "3a", 0, 0, 0.1703], ["Sb", "3a", 0, 0, 0.5767], ["Sb", "3a", 0, 0, 0.7607]], "relaxed_in": "r²SCAN+rVV10", "before_relaxation": {"source": "a calculated one from the Alexandria database", "space_group": "R3m", "cell": {"a": 4.218, "c": 22.446}, "sites": [["Ca", "3a", 0, 0, 0], ["Zr", "3a", 0, 0, 0.1703], ["Sb", "3a", 0, 0, 0.5768], ["Sb", "3a", 0, 0, 0.7608]]}}, "values": {"formation_energy_eV_per_atom": -0.933, "energy_above_hull_meV_per_atom": 63, "cohesive_energy_eV_per_atom": 4.38, "band_gap_eV": 0.0, "states_at_fermi_level_per_eV_per_atom": 0.26, "unenhanced_sommerfeld_coefficient_mJ_per_K2_per_mol_of_atoms": 0.61, "density_g_per_cm3": 5.49, "volume_Å3_per_atom": 28.35, "magnetic_order": "none", "formation_energy_with_spin_orbit_eV_per_atom": -0.936, "band_gap_with_spin_orbit_eV": 0.0, "states_at_fermi_level_with_spin_orbit_per_eV_per_atom": 0.26, "dimensions_of_bonding": 3, "is_polar": true, "nearest_neighbours_Å": {"Zr–Sb": 2.92, "Ca–Sb": 3.15}, "neighbours": {"Ca": "6 Sb (3 at 3.15 and 3 at 3.21 Å) [trigonal prism]", "Zr": "6 Sb (3 at 2.92 and 3 at 2.96 Å) [octahedron]", "Sb1": "3 Zr at 2.92 Å and 3 Ca at 3.15 Å", "Sb2": "3 Zr at 2.96 Å and 3 Ca at 3.21 Å"}, "shortest_distances_of_other_pairs_Å": {"Ca–Zr": 3.81}, "lowest_mixture_of_other_formulas": [{"formula": "Ca5Sb4", "space_group": "Cmce", "share_of_atoms": 0.45, "formation_energy_eV_per_atom": -1.19, "structure_is_by_analogy": true}, {"formula": "ZrSb", "space_group": "P2_13", "share_of_atoms": 0.375, "formation_energy_eV_per_atom": -0.836, "structure_is_from": "the Materials Project"}, {"formula": "Zr5Sb9", "space_group": "P4/n", "share_of_atoms": 0.175, "formation_energy_eV_per_atom": -0.688, "structure_is_by_analogy": true}], "energy_above_that_mixture_meV_per_atom": 37}, "notes_on_the_results": {"notes": ["The formation energy is relative to fcc Ca, ω-Zr (lower in r²SCAN+rVV10 than its usual form) and rhombohedral Sb.", "The crystal lies 63 meV per atom above another structure of this formula, one from Alexandria in space group R-3m. That structure has a formation energy of −0.996 eV per atom and 27.9 Å³ per atom, and is listed with 4 atoms in its primitive cell. On its own mesh of k-points, that structure's gap is zero in r²SCAN+rVV10.", "No moments survive from a start with parallel spins.", "Its electrons could fill whole bands, but these overlap the next by at least 0.82 eV."], "on_the_method": {"known_error": "On compounds with a large volume per atom in our tests, it missed measured formation enthalpies by 0.06 eV per atom and volumes by 1.7% on average. Its competing phases and elements may have used any of our builds. Put on one zero, their energies agreed within 0.13 meV per atom in nine of ten, but about one magnetic run in fifty ended in another state."}}, "run_times": {"relaxation_and_ground_state": ["The learned potential PET-MAD, first guess at the structure, which DFT may not use (4 atoms): 15 s on 4 vCPUs (AMD EPYC).", "r²SCAN+rVV10 single point, 3 runs (4 atoms): from 7 s (338 k-points, light settings) to 19 s (338 k-points, spin-polarised, light settings) on 4 vCPUs (Intel Xeon), summing to 42 s.", "r²SCAN+rVV10 relaxation (4 atoms, 392 k-points, 5 steps): 33 s on 4 vCPUs (Intel Xeon).", "r²SCAN+rVV10 relaxation (4 atoms, 2,048 k-points, 4 steps): 11 s on 16 vCPUs (AMD EPYC).", "r²SCAN+rVV10 single point with band energies (4 atoms, 400 k-points, bands at 213 k-points): 24 s on 4 vCPUs (Intel Xeon).", "r²SCAN+rVV10 single point with density of states (4 atoms, 1,372 k-points): 40 s on 4 vCPUs (Intel Xeon).", "r²SCAN+rVV10+SOC single point with density of states (4 atoms, 1,372 k-points): 24 s on 16 vCPUs (AMD EPYC).", "Together these used 20 vCPU-minutes."]}}